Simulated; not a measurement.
{"formula": "Ca3TeO6", "space_group": "R3", "property": "orbital make-up of the electronic states", "method": {"name": "r²SCAN, with Löwdin's projections of the states", "program": "our DFT code", "known_error": "In our tests on 61 crystals, our DFT code and VASP agreed within 0.05 eV on a centre and 1 point on a share nine times in ten, but another choice of orbitals often changes a share by 10 to 60% of itself, and typically moves a centre by 0.1 eV, or by 0.3 for an early metal's d and 0.7 for a metal's p."}, "notes": ["Our DFT code projects the states on free atoms' orbitals, made orthogonal by Löwdin's method, and our own script averages over energy, so counts and shares are approximate.", "A shell's centre is the mean energy of the middle 80% of its filled states, over all its element's atoms, and its marks are the means around their 10% and 90% points. Its count includes its share of the bonds, so a formally empty shell has one too.", "What a shell has below the lowest energy that is counted, as in the 2s bands of N, O and F, is left out, so its count can be short.", "Energies are from the valence-band top, and states are counted down to −12 eV, or −17 for Te 5s. A shell may have gaps between its marks, so its centre is a mean and needn't be a level. Weight in a distant band can pull a mark far out, and the centre too.", "The shares of the highest filled and the lowest empty state are means over any states that are degenerate with them. Those within 0.3 eV can differ, since a flatter band nearby can outweigh that state.", "The empty d shell of Ca is projected on for the shares, and not for the counts.", "The d shell of Ca is wide enough to take in part of the neighbours' states, so its weight in the filled states can be too high.", "These states are calculated without spin–orbit coupling, which would split Te 5p.", "The remaining notes are on the crystal's structure and ground state.", "The gap in r²SCAN is typically 20 to 30% too narrow, by our tests."], "caution": "Some of these results are doubtful; see the notes after them.", "values": {"filled_shells": {"Te 5s": {"electrons_per_atom": 0.7, "centre_eV": -8.5, "lower_mark_eV": -8.6, "upper_mark_eV": -8.4}, "Te 5p": {"electrons_per_atom": 1.2, "centre_eV": -4.58, "lower_mark_eV": -4.8, "upper_mark_eV": -4.4}, "O 2p": {"electrons_per_atom": 5.2, "centre_eV": -1.64, "lower_mark_eV": -4.4, "upper_mark_eV": -0.2}}, "shares_within_0.3_eV_of_the_valence_band_top_percent": {"O 2p": 95, "Ca 3d": 4, "the rest": 1}, "shares_within_0.3_eV_of_the_conduction_band_bottom_percent": {"O 2p": 30, "Te 5s": 21, "Ca 3d": 5, "the rest": 43}, "shares_of_the_highest_filled_state_percent": {"O 2p": 97, "Ca 3d": 2, "the rest": 1}, "shares_of_the_lowest_empty_state_percent": {"O 2p": 26, "Te 5s": 19, "Ca 3d": 4, "the rest": 51}}, "structure": {"cell": {"a": 5.683, "c": 14.354}, "sites": [["Ca", "3a", 0, 0, 0], ["Ca", "3a", 0, 0, 0.2253], ["Ca", "3a", 0, 0, 0.4968], ["Te", "3a", 0, 0, 0.7171], ["O", "9b", 0.022, 0.6102, 0.4551], ["O", "9b", 0.0845, 0.3807, 0.3007]], "relaxed_in": "r²SCAN", "starting_structure": "a calculated one from the Alexandria database"}, "ground_state": {"method": "r²SCAN", "program": "our DFT code", "energy_above_hull_meV_per_atom": 32, "magnetic_order": "none"}, "notes_on_the_results": {"notes": ["The rest of the states lies in shells that aren't named, such as most elements' outer s, or in no orbital, as between the atoms. At the conduction-band bottom it is so large that the named shells are a poor description. Most metals' empty p shells aren't projected on, so their neighbours' counts and shares take in part of that weight.", "The remaining notes are on the crystal's structure and ground state.", "The crystal lies 32 meV per atom above another structure of this formula, one built by analogy with a form of Mg₃TeO₆, in space group R-3.", "Another structure of this formula, one from the Materials Project in space group P2_1/c, lies 30 meV per atom below the crystal."]}, "run_times": {"this_property": ["Our DFT code, r²SCAN single point with density of states, 2 runs (10 atoms, 6×6×6 k-mesh, 12×12×12 k-mesh for the density of states): 25 to 26 s each on 16 vCPUs (AMD EPYC).", "Of these, the runs added for the analysis of the shells (methods run: r²SCAN) used 6.7 vCPU-minutes.", "Of these, the runs added for the analysis of the band edges (methods run: r²SCAN) used 6.9 vCPU-minutes.", "A calculation may also rest on runs that weren't added for it."]}}